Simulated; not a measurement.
{"formula": "CaCoTeO5", "space_group": "C2/c", "property": "infrared spectrum", "method": {"name": "r²SCAN+U (U = 2.3 eV on Co), from the harmonic vibrations at Γ and the Born charges, with those charges from Berry phases, and with the electronic permittivity in HSE06", "program": "dft", "known_error": "In our tests of r²SCAN on 200 measured infrared and Raman lines of 41 crystals, half of the frequencies were within 1.6% and nine in ten within 7%, soft ones worst, but no intensity was compared with a measurement; none of those tests was on a magnet."}, "notes": ["In our tests HSE06's electronic permittivity was 5% below the measured one in MnO, and 7 to 25% below PBEsol+U's in four oxides.", "By symmetry, the optical modes are 9Ag + 12Bg, seen in Raman spectra alone; and 11Au + 13Bu, seen in infrared spectra alone.", "Only a few kinds of bond are examined in naming a mode's motion, so it may also stretch others.", "The lines are at their harmonic, transverse frequencies. Stability away from Γ wasn't calculated. Intensities are areas, averaged over directions and for a mole of the formula as it's written. A relative one has the largest as 100, and is null where symmetry forbids the line. Brackets give the direction of the field that is absorbed. Only the main shares of the kinetic energy are given.", "The values leave out spin–orbit coupling.", "The remaining notes are on the crystal's structure and ground state.", "In our tests on oxides, the gap in r²SCAN with a U missed measured ones by 0.5 eV on average, and was about as often too wide as too narrow.", "r²SCAN+U can choose the wrong magnetic order, or give one to a crystal that really has none."], "caution": "Some of these results are doubtful; see the notes after them.", "values": {"infrared_active_lines": 24, "strongest_line_cm-1": 266, "its_intensity_km_per_mol": 909, "total_intensity_km_per_mol": 5359, "highest_polar_longitudinal_frequency_cm-1": 796, "lines": [{"frequency_cm-1": 5, "symmetry": "Bg", "relative_intensity": null, "raman_active": true, "kinetic_energy": "O 64%, Ca 33%"}, {"frequency_cm-1": 94, "symmetry": "Bu (⊥ b)", "relative_intensity": 11, "raman_active": false, "kinetic_energy": "Ca 74%, Te 18%"}, {"frequency_cm-1": 106, "symmetry": "Bg", "relative_intensity": null, "raman_active": true, "kinetic_energy": "Ca 39%, Co 37%, O 24%"}, {"frequency_cm-1": 107, "symmetry": "Ag", "relative_intensity": null, "raman_active": true, "kinetic_energy": "O 63%, Ca 21%, Co 16%"}, {"frequency_cm-1": 118, "symmetry": "Bu (⊥ b)", "relative_intensity": 0, "raman_active": false, "kinetic_energy": "Te 39%, O 31%, Co 15%"}, {"frequency_cm-1": 139, "symmetry": "Au (∥ b)", "relative_intensity": 0, "raman_active": false, "kinetic_energy": "Te 50%, O 34%"}, {"frequency_cm-1": 144, "symmetry": "Bg", "relative_intensity": null, "raman_active": true, "kinetic_energy": "O 42%, Co 38%, Ca 20%"}, {"frequency_cm-1": 174, "symmetry": "Bu (⊥ b)", "relative_intensity": 1, "raman_active": false, "kinetic_energy": "Co 55%, Te 24%"}, {"frequency_cm-1": 180, "symmetry": "Bu (⊥ b)", "relative_intensity": 6, "raman_active": false, "kinetic_energy": "O 45%, Co 44%"}, {"frequency_cm-1": 181, "symmetry": "Bg", "relative_intensity": null, "raman_active": true, "kinetic_energy": "Co 44%, O 42%"}, {"frequency_cm-1": 189, "symmetry": "Ag", "relative_intensity": null, "raman_active": true, "kinetic_energy": "Co 51%, O 48%"}, {"frequency_cm-1": 205, "symmetry": "Au (∥ b)", "relative_intensity": 8, "raman_active": false, "kinetic_energy": "O 60%, Co 32%"}, {"frequency_cm-1": 221, "symmetry": "Bg", "relative_intensity": null, "raman_active": true, "kinetic_energy": "Ca 75%"}, {"frequency_cm-1": 225, "symmetry": "Bu (⊥ b)", "relative_intensity": 30, "raman_active": false, "kinetic_energy": "Ca 58%, O 26%"}, {"frequency_cm-1": 231, "symmetry": "Au (∥ b)", "relative_intensity": 9, "raman_active": false, "kinetic_energy": "Ca 43%, Te 38%, O 17%"}, {"frequency_cm-1": 240, "symmetry": "Ag", "relative_intensity": null, "raman_active": true, "kinetic_energy": "Ca 75%, O 24%"}, {"frequency_cm-1": 250, "symmetry": "Au (∥ b)", "relative_intensity": 14, "raman_active": false, "kinetic_energy": "Te 38%, Ca 29%, O 28%"}, {"frequency_cm-1": 266, "symmetry": "Bg", "relative_intensity": null, "raman_active": true, "kinetic_energy": "O 43%, Co 42%"}, {"frequency_cm-1": 266, "symmetry": "Bu (⊥ b)", "relative_intensity": 100, "raman_active": false, "kinetic_energy": "O 76%, Te 21%"}, {"frequency_cm-1": 287, "symmetry": "Bu (⊥ b)", "relative_intensity": 0, "raman_active": false, "kinetic_energy": "O 70%, Te 17%"}, {"frequency_cm-1": 302, "symmetry": "Ag", "relative_intensity": null, "raman_active": true, "kinetic_energy": "O 99%"}, {"frequency_cm-1": 310, "symmetry": "Au (∥ b)", "relative_intensity": 6, "raman_active": false, "kinetic_energy": "O 55%, Te 30%"}, {"frequency_cm-1": 346, "symmetry": "Bu (⊥ b)", "relative_intensity": 14, "raman_active": false, "kinetic_energy": "O 67%, Te 27%"}, {"frequency_cm-1": 366, "symmetry": "Bg", "relative_intensity": null, "raman_active": true, "kinetic_energy": "O 89%"}, {"frequency_cm-1": 387, "symmetry": "Ag", "relative_intensity": null, "raman_active": true, "kinetic_energy": "O 72%, Co 26%"}, {"frequency_cm-1": 405, "symmetry": "Au (∥ b)", "relative_intensity": 24, "raman_active": false, "kinetic_energy": "O 77%, Te 22%"}, {"frequency_cm-1": 409, "symmetry": "Bu (⊥ b)", "relative_intensity": 0, "raman_active": false, "kinetic_energy": "O 79%"}, {"frequency_cm-1": 410, "symmetry": "Bg", "relative_intensity": null, "raman_active": true, "kinetic_energy": "O 94%"}, {"frequency_cm-1": 437, "symmetry": "Au (∥ b)", "relative_intensity": 12, "raman_active": false, "kinetic_energy": "O 72%, Co 19%"}, {"frequency_cm-1": 454, "symmetry": "Ag", "relative_intensity": null, "raman_active": true, "kinetic_energy": "O 97%"}, {"frequency_cm-1": 457, "symmetry": "Bu (⊥ b)", "relative_intensity": 65, "raman_active": false, "kinetic_energy": "O 60%, Te 26%"}, {"frequency_cm-1": 458, "symmetry": "Au (∥ b)", "relative_intensity": 7, "raman_active": false, "kinetic_energy": "O 85%"}, {"frequency_cm-1": 471, "symmetry": "Au (∥ b)", "relative_intensity": 41, "raman_active": false, "kinetic_energy": "O 62%, Te 37%"}, {"frequency_cm-1": 492, "symmetry": "Bg", "relative_intensity": null, "raman_active": true, "kinetic_energy": "O 93%"}, {"frequency_cm-1": 507, "symmetry": "Ag", "relative_intensity": null, "raman_active": true, "kinetic_energy": "O 100%"}, {"frequency_cm-1": 622, "symmetry": "Bg", "relative_intensity": null, "raman_active": true, "kinetic_energy": "O 98%", "motion": "stretches Te–O"}, {"frequency_cm-1": 631, "symmetry": "Bu (⊥ b)", "relative_intensity": 70, "raman_active": false, "kinetic_energy": "O 91%", "motion": "stretches Te–O"}, {"frequency_cm-1": 646, "symmetry": "Ag", "relative_intensity": null, "raman_active": true, "kinetic_energy": "O 97%", "motion": "stretches Te–O and Co–O"}, {"frequency_cm-1": 656, "symmetry": "Bg", "relative_intensity": null, "raman_active": true, "kinetic_energy": "O 99%", "motion": "stretches Te–O"}, {"frequency_cm-1": 666, "symmetry": "Au (∥ b)", "relative_intensity": 72, "raman_active": false, "kinetic_energy": "O 91%", "motion": "stretches Te–O and Co–O"}, {"frequency_cm-1": 685, "symmetry": "Bu (⊥ b)", "relative_intensity": 66, "raman_active": false, "kinetic_energy": "O 92%", "motion": "stretches Te–O"}, {"frequency_cm-1": 736, "symmetry": "Bu (⊥ b)", "relative_intensity": 31, "raman_active": false, "kinetic_energy": "O 95%", "motion": "stretches Te–O"}, {"frequency_cm-1": 758, "symmetry": "Ag", "relative_intensity": null, "raman_active": true, "kinetic_energy": "O 100%", "motion": "stretches Te–O and Co–O"}, {"frequency_cm-1": 768, "symmetry": "Au (∥ b)", "relative_intensity": 0, "raman_active": false, "kinetic_energy": "O 93%", "motion": "stretches Te–O and Co–O"}, {"frequency_cm-1": 788, "symmetry": "Bg", "relative_intensity": null, "raman_active": true, "kinetic_energy": "O 98%", "motion": "stretches Te–O"}]}, "structure": {"cell": {"a": 6.667, "b": 9.292, "c": 7.41, "beta": 114.43}, "sites": [["Ca", "4e", 0, 0.33, 0.25], ["Co", "4e", 0, 0.6884, 0.25], ["Te", "4a", 0, 0, 0], ["O", "4e", 0, 0.0708, 0.25], ["O", "8f", 0.097, 0.193, 0.5868], ["O", "8f", 0.198, 0.4559, 0.9195]], "relaxed_in": "r²SCAN+U (U = 2.3 eV on Co)", "starting_structure": "a calculated one from the Alexandria database"}, "ground_state": {"method": "r²SCAN+U", "program": "dft", "energy_above_hull_meV_per_atom": 16, "magnetic_order": "antiferromagnetic"}, "notes_on_the_results": {"notes": ["The Born charges, as means over directions and each element's atoms, are 2.52 for Ca, 2.13 for Co, 5.28 for Te and −1.99 for O. A line's dipole needn't follow from the mean Born charges, since their principal values run from −3.65 to −1.24 for O.", "The lowest vibration at Γ, at 5 cm⁻¹, is too near zero to tell whether the crystal would distort."]}, "run_times": {"this_property": ["r²SCAN+U finite-difference Γ-point phonons with their ground state (32 atoms, 40 k-points, spin-polarised): 20 min on 16 vCPUs (Intel Xeon).", "r²SCAN+U single point with Berry-phase polarisation, 25 runs (32 atoms, 80 k-points, spin-polarised): 31 s to 3.1 min each on 16 vCPUs, summing to 40 min.", "HSE06 single point (32 atoms, 12 k-points, spin-polarised): 6.3 min on 16 vCPUs (Intel Xeon).", "HSE06 DFPT permittivity and Born charges with their ground state (32 atoms, 12 k-points, further k-points of its own for the field's response, spin-polarised): 4.9 min on 32 vCPUs (AMD EPYC).", "Together these used 20 vCPU-hours."]}}